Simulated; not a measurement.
{"formula": "BaYb6Si7O24", "space_group": "P2_1/m", "property": "magnetic ground state among collinear orders", "method": {"name": "r²SCAN", "program": "dft", "known_error": "On compounds of Ce, Yb and the actinides in our tests, it told rightly whether a magnet has a net moment or is an antiferromagnet in 29 of 41, and gave moments to 30 of 43 that have no magnetic order. Its competing phases and elements may have used any of our builds. Put on one zero, their energies agreed within 0.13 meV per atom in nine of ten, but about one magnetic run in fifty ended in another state."}, "notes": ["The moments are spins alone, and a site's is that within a sphere whose radius is about 0.4 of its atom's shortest bond.", "A label such as Yb1 counts that element's sites, in the structure's order.", "The values with spin–orbit coupling rest on a further run, with no atom moved and the spins started along c. All the others leave it out.", "r²SCAN binds trivalent Yb too weakly, by about 0.6 eV for each Yb atom beyond its usual error, and divalent YbCl₂ by 0.4, in our tests against measurement. It also puts Yb's filled 4f levels too high, which narrows the gap of a compound of divalent Yb or closes it.", "Beside the open 4f shell of trivalent Ce, Eu or Yb, the gap in r²SCAN usually opens at the 4f levels, and was 4 to 8 times too narrow in our tests on five oxides.", "With spin–orbit coupling a gap in r²SCAN is usually too narrow, so it needn't be nearer the real one than the gap without."], "caution": "Some of these results are doubtful; see the notes after them.", "values": {"magnetic_order": "ferrimagnetic", "kind_of_order_is_decided_in_this_method": false, "net_moment_μB_per_formula_unit": 2.0, "magnetisation_T": 0.047, "site_moments_μB": {"Yb1": 0.95, "Yb2": -0.95, "Yb3": 0.95}, "with_spin_orbit": {"sizes_of_spin_moments_μB": {"Yb": 0.87}, "net_spin_moment_μB_per_formula_unit": 1.83}, "without_it_on_the_same_k_points": {"sizes_of_spin_moments_μB": {"Yb": 0.95}, "net_spin_moment_μB_per_formula_unit": 2.0}}, "structure": {"cell": {"a": 5.524, "b": 27.309, "c": 6.818, "beta": 107.06}, "sites": [["Ba", "2e", 0.2194, 0.25, 0.1024], ["Yb", "4f", 0.281, 0.0985, 0.4101], ["Yb", "4f", 0.3203, 0.5428, 0.8185], ["Yb", "4f", 0.3785, 0.6844, 0.2302], ["Si", "2e", 0.0414, 0.25, 0.5735], ["Si", "4f", 0.1775, 0.1126, 0.8871], ["Si", "4f", 0.2218, 0.5258, 0.2985], ["Si", "4f", 0.2519, 0.6675, 0.7022], ["O", "2e", 0.3349, 0.25, 0.7122], ["O", "2e", 0.8441, 0.25, 0.7092], ["O", "4f", -0.0047, 0.2023, 0.4211], ["O", "4f", 0.0057, 0.0646, 0.7964], ["O", "4f", 0.0077, 0.1596, 0.9001], ["O", "4f", 0.0839, 0.0255, 0.3244], ["O", "4f", 0.1212, 0.6154, 0.7234], ["O", "4f", 0.3484, 0.1236, 0.7316], ["O", "4f", 0.3598, 0.0958, 0.111], ["O", "4f", 0.3869, 0.6943, 0.9164], ["O", "4f", 0.3897, 0.5188, 0.1398], ["O", "4f", 0.3927, 0.5477, 0.5163], ["O", "4f", 0.4445, 0.6643, 0.5605]], "relaxed_in": "r²SCAN", "starting_structure": "a measured one from the Crystallography Open Database"}, "ground_state": {"method": "r²SCAN", "program": "dft", "energy_above_hull_meV_per_atom": 0}, "notes_on_the_results": {"notes": ["By their coarse meshes of k-points, the list's energies can be several meV off.", "The magnetic order is undecided, since the lowest states are too close to rank with confidence. One of them has opposed spins and no net moment, and the values are for another. Spins are opposed in all of the Yb1–Yb2 pairs at 3.41 Å and in none of the Yb1–Yb3 pairs at 3.51 Å.", "This is the lowest state found from 62 collinear starts. The list's distances and energies, per Yb, are from rougher runs with fewer k-points, on the structure relaxed from parallel spins. With the full k-points, and relaxed only where that promised a gain, this state lies 3.5 meV per Yb below parallel spins. Relaxing this order promised next to no gain, so its structure is the one to which the parallel start relaxed. The list leaves out further states, from −4.4 up.", "The ground state's band edges weren't searched for again with spin–orbit coupling, so its gap with that may be too wide."]}}